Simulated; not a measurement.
{"formula": "BaMg3Cu", "space_group": "Pm-3m", "property": "magnetic ground state among collinear orders", "method": {"name": "r²SCAN", "program": "dft", "known_error": "On metals with no moment on V to Ni or in an f shell in our tests, it told rightly whether a magnet has a net moment or is an antiferromagnet in 4 of 7, gave moments to 7 of 18 that have no magnetic order, and made weak magnets' moments several times too large. Its competing phases and elements may have used any of our builds. Put on one zero, their energies agreed within 0.13 meV per atom in nine of ten, but about one magnetic run in fifty ended in another state."}, "notes": ["The moments are spins alone, and a site's is that within a sphere whose radius is about 0.4 of its atom's shortest bond.", "The polarisation is averaged over about 0.1 eV.", "r²SCAN can give a metal moments that are too large, or that the real one lacks, and can choose the wrong order."], "caution": "Some of these results are doubtful; see the notes after them.", "structure": {"cell": {"a": 5.128}, "sites": [["Ba", "1a", 0, 0, 0], ["Mg", "3c", 0, 0.5, 0.5], ["Cu", "1b", 0.5, 0.5, 0.5]], "relaxed_in": "r²SCAN", "starting_structure": "a calculated one from the Alexandria database"}, "values": {"magnetic_order": "ferromagnetic", "kind_of_order_is_decided_in_this_method": true, "net_moment_μB_per_formula_unit": 0.89, "magnetisation_T": 0.076, "site_moments_μB": {"Ba": 0.2}, "spin_polarisation_at_fermi_level_percent": 35, "list_of_orders": [{"order": "parallel spins", "energy_meV_per_magnetic_atom": 0}, {"order": "no moments", "energy_meV_per_magnetic_atom": 108}]}, "ground_state": {"method": "r²SCAN", "program": "dft", "energy_above_hull_meV_per_atom": 70}, "notes_on_the_results": {"notes": ["By their coarse meshes of k-points, the list's energies can be several meV off.", "This is the lowest state found from six collinear starts. The list's distances and energies, per Ba, are from rougher runs with fewer k-points, on the structure relaxed from parallel spins. With the full k-points, and relaxed only where that promised a gain, the best other state lies 90 meV per Ba higher. Most of the moment lies outside the spheres of the atoms that count as magnetic, so these energies aren't couplings between those atoms' spins."]}}